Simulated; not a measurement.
{"formula": "Ba3MgSi2", "space_group": "Ibam", "property": "electric field gradients and quadrupole couplings", "method": {"name": "r²SCAN", "program": "dft", "known_error": "In our tests on 74 crystals, 83 quadrupole couplings of various elements lay typically 10% from the measured ones, and within 25% four times in five, though small ones can be far off."}, "notes": ["The gradients are for atoms at rest. Vzz is the tensor's principal value of largest size. A coupling is the size of eQVzz/h, for the isotope's tabulated quadrupole moment Q (Stone, IAEA, INDC(NDS)-0833, 2021). A site's number counts its element's sites in the structure's order."], "caution": "Some of these results are doubtful; see the notes after them.", "structure": {"cell": {"a": 7.806, "b": 15.335, "c": 6.966}, "sites": [["Ba", "4a", 0, 0, 0.25], ["Ba", "8j", 0.1877, 0.3197, 0], ["Mg", "4b", 0.5, 0, 0.25], ["Si", "8j", 0.207, 0.6067, 0]], "relaxed_in": "r²SCAN", "starting_structure": "a calculated one from the Alexandria database"}, "values": {"sites": {"Ba1": {"Vzz_1e21_V_per_m2": 15.5, "asymmetry": 0.94, "isotope": "137Ba", "quadrupole_coupling_size_MHz": 88.2, "highest_NQR_line_MHz": 50.2}, "Ba2": {"Vzz_1e21_V_per_m2": 12.2, "asymmetry": 0.6, "isotope": "137Ba", "quadrupole_coupling_size_MHz": 69.8, "highest_NQR_line_MHz": 36.9}, "Mg": {"Vzz_1e21_V_per_m2": 0.093, "asymmetry": 0.85, "Vzz_axis": "along c", "isotope": "25Mg", "quadrupole_coupling_size_MHz": 0.446, "highest_NQR_line_MHz": 0.121}, "Si": {"Vzz_1e21_V_per_m2": 2.38, "asymmetry": 0.71}}}, "ground_state": {"method": "r²SCAN", "program": "dft", "energy_above_hull_meV_per_atom": 77, "magnetic_order": "none"}, "notes_on_the_results": {"notes": ["Where the asymmetry is near 1, Vzz's sign and axis say little.", "The remaining notes are on the crystal's structure and ground state.", "In r²SCAN, a gap as narrow as this crystal's is often half the real one, or less."]}, "run_times": {"this_property": ["r²SCAN single point with electric field gradients (12 atoms, 96 k-points): 14 s on 4 vCPUs (AMD EPYC)."]}}